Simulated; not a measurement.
{"formula": "Re2O3(PO4)2", "space_group": "Pnma", "property": "refractive index and optical absorption", "method": {"name": "r²SCAN by independent particles, moved to HSE06's gap, without excitons, local fields, phonons or spin–orbit coupling", "program": "dft", "known_error": "We have no test on magnets, and in our tests on 54 other crystals with direct gaps over 1.2 eV, it missed the refractive index measured below the gap by 3% on average."}, "notes": ["The onsets share the error of HSE06's gap. We have no test on such magnets, and in our tests on 44 magnetic insulators of 3d metals HSE06 missed the measured gap by 0.7 eV on average.", "The remaining notes are on the crystal's structure and ground state.", "r²SCAN can choose the wrong magnetic order, or give one to a crystal that really has none."], "caution": "Some of these results are doubtful; see the notes after them.", "structure": {"cell": {"a": 15.472, "b": 6.327, "c": 7.891}, "sites": [["Re", "4c", 0.0317, 0.25, 0.2428], ["Re", "4c", 0.2142, 0.25, 0.9529], ["P", "4c", 0.2389, 0.25, 0.3796], ["P", "4c", 0.4325, 0.25, 0.8626], ["O", "4c", 0.1117, 0.25, 0.0703], ["O", "4c", 0.1401, 0.25, 0.3926], ["O", "4c", 0.1683, 0.25, 0.7612], ["O", "4c", 0.2677, 0.25, 0.1946], ["O", "4c", 0.334, 0.25, 0.871], ["O", "4c", 0.4452, 0.25, 0.384], ["O", "4c", 0.468, 0.25, 0.0423], ["O", "8d", 0.0359, 0.5597, 0.2618], ["O", "8d", 0.2233, 0.5588, 0.9746]], "relaxed_in": "r²SCAN", "starting_structure": "a calculated one from the Materials Project"}, "values": {"refractive_index_at_long_wavelengths": 2.35, "electronic_permittivity": 5.61, "refractive_index_at_589_nm": 3.41, "refractive_index_at_589_nm_by_polarisation": {"along a": 4.35, "along b": 2.08, "along c": 3.79}, "birefringence_at_long_wavelengths": 0.704, "birefringence_at_589_nm": 2.269, "abbe_number": null, "onset_of_direct_absorption_at_1_per_μm_eV": 2.04, "onset_above_band_gap_eV": 0.08, "onset_of_direct_absorption_at_10_per_μm_eV": 2.19, "direct_absorption_at_589_nm_per_μm": 3.3, "efficiency_of_an_ideal_solar_cell_0.5_μm_thick_by_direct_absorption_percent": 20.4}, "ground_state": {"method": "r²SCAN", "program": "dft", "energy_above_hull_meV_per_atom": 0, "magnetic_order": "ferrimagnetic", "kind_of_order_is_decided_in_this_method": false}, "notes_on_the_results": {"notes": ["Every transition is moved up by 1.18 eV, which makes the least direct gap 2.04 eV, as in HSE06. The band gap in HSE06 is 1.96 eV, and without a phonon or the flip of a spin nothing is absorbed between the two.", "The transition across r²SCAN's least direct gap, at Γ, is weak: its Kane energy 2|p|²/m is 0.43 eV, as a mean over polarisations (1.3 along a, 0.00 along b and 0.00 along c). The first transition at that point whose mean Kane energy is 1 eV or more lies 2.86 eV higher.", "Some polarisation reaches 1 per μm at 2.04 eV, and at 2.28 eV all of them do, a spread of 0.25 eV. By axis, it is first reached at 2.04 eV along a, 2.28 eV along b and 2.14 eV along c.", "Up to 9 eV, the mean ε₂, smoothed by 0.1 eV, has peaks of 11 at 2.4 eV, 5.8 at 5.4 eV and 1.9 at 9.0 eV.", "Light of 589 nm lies above the direct gap, so the index there is the real part of a complex one, which we haven't tested and which can change fast with the wavelength. The mean index doesn't rise from 656 nm to 486, where it is 2.88 and 2.37, so it has no Abbe number.", "The mean indices, the absorption, its onsets and the efficiency are from n and k averaged over the three principal polarisations, whose permittivities are the eigenvalues of the complex tensor. The electronic permittivity is the mean of those eigenvalues in the static limit, and so needn't be the mean index squared. At 589 nm the three polarisations have indices of 2.08, 3.79 and 4.35, and coefficients 4πk/λ of 0.01, 0.06 and 9.9 per μm. Where the polarisations differ much, a real film or powder can be far from their mean, depending on its grains' size and orientation.", "Sunlight (AM1.5G) offers 15.5 mA/cm² above the band gap of 1.96 eV, of which a film 500 nm thick on a mirror, with no reflection at its front, absorbs 13.4 by direct transitions. With only the radiative loss of a perfect absorber with that gap, a film's efficiency would be 20.4%. That is as uncertain as the absorption near the edge.", "The shift exceeds the gap that it corrects, so the strength of the absorption near the edge is uncertain. Where that absorption is strong, the index is uncertain too, even at long wavelengths. In a magnet one shift for all transitions is crude, and those within an ion's own shell, which colour many such crystals, are missing. If p, d or f levels of Re form a band edge, spin–orbit coupling mixes them, which can brighten a weak or forbidden transition, though not one that parity forbids, and can shrink the spread between polarisations.", "The remaining notes are on the crystal's structure and ground state.", "The magnetic order is undecided, since the lowest states are too close to rank with confidence.", "Where a spin is spread over several atoms, as here, the gap in r²SCAN was typically about half of HSE06's in our tests."]}, "run_times": {"this_property": ["HSE06 single point with band energies (60 atoms, 8 k-points, bands at 7 k-points, spin-polarised): 88 s on 32 vCPUs (AMD EPYC).", "r²SCAN single point with independent-particle optics (60 atoms, 48 k-points, 24-point k-mesh for the optics, 421 bands, k·p interpolation between the k-points, spin-polarised): 2.9 min on 16 vCPUs (AMD EPYC).", "r²SCAN single point with independent-particle optics (60 atoms, 48 k-points, 1 k-point for the optics, 115 empty bands, spin-polarised): 2.6 min on 16 vCPUs (AMD EPYC).", "Together these used 2.2 vCPU-hours."]}}